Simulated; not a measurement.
{"formula": "Sc5Hf3N8", "space_group": "R-3m", "property": "electric field gradients and quadrupole couplings", "method": {"name": "r²SCAN", "program": "dft", "known_error": "In our tests on 74 crystals, 83 quadrupole couplings of various elements lay typically 10% from the measured ones, and within 25% four times in five, though small ones can be far off."}, "notes": ["The gradients are for atoms at rest. Vzz is the tensor's principal value of largest size. A coupling is the size of eQVzz/h, for the isotope's tabulated quadrupole moment Q (Stone, IAEA, INDC(NDS)-0833, 2021). A site's number counts its element's sites in the structure's order.", "Spin–orbit coupling is left out, which can move the gradients at and beside Hf. In our tests it moved some heavy elements' by next to nothing, and Bi's in Bi₂Se₃ by over half."], "caution": "Some of these results are doubtful; see the notes after them.", "values": {"sites": {"Sc1": {"Vzz_1e21_V_per_m2": 0.08, "asymmetry": 0.0, "Vzz_axis": "along c", "isotope": "45Sc", "quadrupole_coupling_size_MHz": 0.414, "highest_NQR_line_MHz": 0.089}, "Sc2": {"Vzz_1e21_V_per_m2": -0.05, "asymmetry": 0.0, "Vzz_axis": "along c", "isotope": "45Sc", "quadrupole_coupling_size_MHz": 0.256, "highest_NQR_line_MHz": 0.055}, "Sc3": {"Vzz_1e21_V_per_m2": 0.08, "asymmetry": 0.12, "Vzz_axis": "at 14° to its shortest bond (to N)", "isotope": "45Sc", "quadrupole_coupling_size_MHz": 0.416, "highest_NQR_line_MHz": 0.089}, "Hf": {"Vzz_1e21_V_per_m2": 1.92, "asymmetry": 0.0, "isotope": "177Hf", "quadrupole_coupling_size_MHz": 157, "highest_NQR_line_MHz": 33.5}, "N1": {"Vzz_1e21_V_per_m2": -0.01}, "N2": {"Vzz_1e21_V_per_m2": -0.03}}}, "structure": {"cell": {"a": 6.371, "c": 15.608}, "sites": [["Sc", "3a", 0, 0, 0], ["Sc", "3b", 0, 0, 0.5], ["Sc", "9d", 0.5, 0, 0.5], ["Hf", "9e", 0.5, 0, 0], ["N", "6c", 0, 0, 0.2516], ["N", "18h", 0.1652, 0.8348, 0.5848]], "relaxed_in": "r²SCAN", "starting_structure": "a calculated one from the Alexandria database"}, "ground_state": {"method": "r²SCAN", "program": "dft", "energy_above_hull_meV_per_atom": 0, "magnetic_order": "none"}, "notes_on_the_results": {"notes": ["At Sc1, a coarser mesh of k-points changes the gradient by 7%.", "At Sc3, a coarser mesh of k-points changes the gradient by 13%.", "At Hf, N1 and N2, a coarser mesh of k-points may change the gradient by up to a quarter, or by 0.04 × 10²¹ V/m² where it is small.", "At N1 the asymmetry comes out as 0.00, and 14N's coupling and highest NQR line as 0.0055 and 0.0041 MHz. Only Vzz is given as a value, and it shows only that the gradient is near zero, since in a metal so small a one may be mostly the k-mesh's noise.", "At N2 the asymmetry comes out as 0.11, and 14N's coupling and highest NQR line as 0.015 and 0.011 MHz. Only Vzz is given as a value, and it shows only that the gradient is near zero, since in a metal so small a one may be mostly the k-mesh's noise."]}, "run_times": {"this_property": ["r²SCAN single point with electric field gradients, 2 runs (16 atoms): 7 s (8×8×8 k-mesh) and 9 s (1,024 k-points) on 16 vCPUs (AMD EPYC)."]}}